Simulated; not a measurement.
{"formula": "BaSr3Ir", "space_group": "Cmc2_1", "property": "electric field gradients and quadrupole couplings", "method": {"name": "r²SCAN+rVV10", "program": "dft", "known_error": "These runs use the DFT code's usual PAW data, as the ground state did."}, "notes": ["The gradients are for atoms at rest. Vzz is the tensor's principal value of largest size. A coupling is the size of eQVzz/h, for the isotope's tabulated quadrupole moment Q (Stone, IAEA, INDC(NDS)-0833, 2021). A site's number counts its element's sites in the structure's order.", "Spin–orbit coupling is left out, which can move the gradients at and beside Ir. In our tests it moved some heavy elements' by next to nothing, and Bi's in Bi₂Se₃ by over half.", "The gradients are those of the magnetic state, whose order, uneven filling of the orbitals or slight distortion can give a site a gradient or an asymmetry that the structure's symmetry forbids. Where it makes a site's atoms differ, the largest is given. An NQR line leaves out the hyperfine field of that order, which would split it."], "caution": "Some of these results are doubtful; see the notes after them.", "structure": {"cell": {"a": 8.526, "b": 15.024, "c": 7.113}, "sites": [["Ba", "4a", 0, 0.0872, 0], ["Sr", "4a", 0, 0.4101, 0.4315], ["Sr", "8b", 0.2462, 0.3248, 0.9637], ["Ir", "4a", 0, 0.244, 0.2102]], "relaxed_in": "r²SCAN+rVV10", "starting_structure": "a calculated one from the Open Quantum Materials Database"}, "values": {"sites": {"Ba": {"Vzz_1e21_V_per_m2": 3.3, "asymmetry": 0.23, "isotope": "137Ba", "quadrupole_coupling_size_MHz": 18.9, "highest_NQR_line_MHz": 9.51}, "Sr1": {"Vzz_1e21_V_per_m2": -5.31, "asymmetry": 0.35, "isotope": "87Sr", "quadrupole_coupling_size_MHz": 39.1, "highest_NQR_line_MHz": 6.46}, "Sr2": {"Vzz_1e21_V_per_m2": -6.44, "asymmetry": 0.07, "isotope": "87Sr", "quadrupole_coupling_size_MHz": 47.5, "highest_NQR_line_MHz": 7.91}, "Ir": {"Vzz_1e21_V_per_m2": 12.1, "asymmetry": 0.2, "Vzz_axis": "along its bonds to Ba and Sr", "isotope": "191Ir", "quadrupole_coupling_size_MHz": 239, "highest_NQR_line_MHz": 120}}}, "ground_state": {"method": "r²SCAN+rVV10", "program": "dft", "energy_above_hull_meV_per_atom": 14, "magnetic_order": "ferromagnetic", "kind_of_order_is_decided_in_this_method": false}, "notes_on_the_results": {"notes": ["The gradient at Ir is less sure than the known error says.", "At Ba, Sr1 and Sr2, a coarser mesh of k-points may change the gradient by up to a quarter, or by 0.04 × 10²¹ V/m² where it is small.", "The remaining notes are on the crystal's structure and ground state.", "The magnetic order is undecided, since no order with opposed spins was tried. DFT often gives a metal weak moments that the real one lacks, so this one's may not be real."]}, "run_times": {"this_property": ["r²SCAN+rVV10 single point with electric field gradients (10 atoms, 864 k-points, spin-polarised): 5.2 min on 16 vCPUs (Intel Xeon).", "r²SCAN+rVV10 single point with electric field gradients on a coarser k-mesh as a check (10 atoms, 420 k-points, spin-polarised): 2.6 min on 16 vCPUs (Intel Xeon).", "Together these used 2.1 vCPU-hours."]}}